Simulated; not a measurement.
{"material": "FeZn₁₃ on Si(001)", "family": "metallic compounds on silicon and germanium", "design": {"semiconductor": "Si", "face": "(001)", "contact": "FeZn13"}, "method": "Our DFT code. The contact is strained by up to 7% to fit the semiconductor's face, in up to eight orientations. For each, the learned potential PET-MAD searches where the two crystals end and how their outer atoms lie. Cells are ranked by its interface energy plus its energy for straining 1 nm of the contact. The lowest four, of those within 0.4 J/m² of the lowest, are relaxed in r²SCAN with PAW at 480 eV. Each alternates semiconductor and contact, with no vacuum and two interfaces, which are searched separately. Unless the face is polar, its barrier is the mean of the two. The electrostatic potential in the semiconductor's middle places the bulk's HSE06 band edges against r²SCAN's Fermi level, and the result is the mean over the cells. A cell's k-mesh is shifted to leave out the zone's centre and its other high-symmetry points, so that r²SCAN's narrow gap holds the Fermi level back less. VASP supplied the edges' small steps from the k-mesh to the true extrema, and the valence edge's rise by spin–orbit coupling.", "check_against_measurements": {"summary": "This method failed its comparison with measurements on such contacts. Against published barriers of 12 compound contacts on Si and Ge, half of them sputtered nitrides and most with one reading, it was 0.30 eV off (root mean square). The difference between two contacts was 0.36 eV off, which is worse than the 0.26 eV of predicting none, and had the right sign in only 7 of 18 pairs that differ by 0.2 eV or more. Three of the nitrides, including the worst miss, had an amorphous layer at the interface, which the calculation lacks, but it fails without them too. SiGe and interface energies are unchecked. So these values are this method's, and aren't known to be a real contact's.", "properties": {}}, "no_result": "1 of its 1 cells gave no result, as their electrons didn't reach self-consistency, their distances or energies were impossible, or their runs were lost.", "run_times": ["structure search with the learned potential PET-MAD (136 atoms): 794 s on 16 vCPUs (AMD EPYC)."]}